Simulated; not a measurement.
{"formula": "Ni4AuIn", "space_group": "F-43m", "property": "band gap", "method": {"name": "HSE06, without phonons or spin–orbit coupling", "program": "dft", "known_error": "In our tests HSE06 closed several narrow gaps, of up to 0.3 eV, and an optical one of 0.75 eV. A zero can also be false where the real crystal has a lower symmetry."}, "caution": "The crystal's structure or ground state is in some doubt; see the notes after the results.", "values": {"band_gap_eV": 0.0}, "structure": {"cell": {"a": 6.797}, "sites": [["Ni", "16e", 0.6252, 0.6252, 0.6252], ["Au", "4a", 0, 0, 0], ["In", "4c", 0.25, 0.25, 0.25]], "relaxed_in": "r²SCAN", "starting_structure": "a calculated one from the Alexandria database"}, "ground_state": {"method": "r²SCAN", "program": "dft", "energy_above_hull_meV_per_atom": 112, "band_gap_eV": 0.0, "band_gap_with_spin_orbit_eV": 0.0, "magnetic_order": "ferromagnetic"}, "notes_on_the_results": {"notes": ["Neither spin has a gap at the Fermi level in HSE06.", "The remaining notes are on the crystal's structure and ground state.", "DFT often gives a metal weak moments that the real one lacks, so this one's may not be real."]}, "run_times": {"this_property": ["HSE06 single point with band energies (6 atoms, 6×6×6 k-mesh, bands at 7 k-points, spin-polarised): 45 s on 16 vCPUs (AMD EPYC).", "HSE06 single point (6 atoms, 6×6×6 k-mesh, spin-polarised): 29 s on 16 vCPUs (AMD EPYC).", "Together these used 20 vCPU-minutes."]}}